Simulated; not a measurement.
{"molecule": "Fe(C4H6)(CO)2", "what": "The cross section and rate for the ionisation of (butadiene)dicarbonyliron by electrons, with its polarisability, in the gas", "formula": "C6H6FeO2", "ligands": {"C4H6": "butadiene", "CO": "carbonyl"}, "about": "Each species is calculated as one molecule in vacuum, in its lowest form found. Molecules are chosen to fill series, and some have never been made.", "series": ["The ions of M(C4H6)(CO)2, in the gas", "The ions of Fe(CO)2L (L neutral), in the gas", "The ions of Fe(C4H6)(CO)ₙ, in the gas"], "method": {"structure": "The lowest form found of the neutral, a triplet, from starts that the learned potential OrbMol-v2 proposed. It was relaxed in ωB97X-D3(BJ), in PySCF.", "cross_section": "The binary-encounter-Bethe (BEB) model of Kim and Rudd (Phys. Rev. A 50, 3954), a formula with no fitted constant, on the binding and kinetic energies of Hartree–Fock orbitals from PySCF 2.15.1. Those are in def2-TZVP. The level with the largest share (70%) of the orbital that ωB97X-D3(BJ)'s ion lacks is moved to ωB97M-V's vertical ionisation energy, as is any that lies above that, and the others keep Hartree–Fock's energies, which are often too deep. The rates depend strongly on those levels, so they're rougher than the peak. It's the total over all the ions that a collision gives, but leaves out excitation followed by autoionisation. Orbitals of like energies are listed together. Atoms beyond Ne have that basis uncontracted, and SBKJC core potentials, after Huo and Kim (Chem. Phys. Lett. 319, 576). Ionisation from those cores is left out.", "on_G₀W₀'s_levels": "The same sum, on ωB97X-D3(BJ)'s orbitals in that basis, with their binding energies from PySCF's G₀W₀ (density-fitted, by analytic continuation), and with no level moved. Each estimates a band of the photoelectron spectrum, without spin–orbit coupling, though beyond about 20 eV a real band often breaks up into satellites. Levels that DFT puts deeper than 40 eV only keep DFT's energies, and are marked so. A level's make-up is Löwdin's, in the free atoms' orbitals. Each spin has levels of its own, which only roughly stand for the ion's multiplets.", "dipole_and_polarisability": "ωB97M-V without its VV10 term, in PySCF, with all electrons in x2c-TZVPPall and diffuse functions. The polarisability is the electronic part alone, from the dipole in small static fields."}, "checks_against_measurements": ["On 1 measured peak cross section of a transition metal's compound, BEB on Hartree–Fock's levels is off by 0.30 Å² (2.0%), but that is too few to judge. BEB on G₀W₀'s levels is off by 9.7%.", "The rates, and the cross sections away from the peak, aren't checked.", "On 23 measured first photoelectron bands of transition metals' compounds (mostly closed shells), G₀W₀ is off by a mean of 0.25 eV (2.6%) and at most 0.7 eV, which passes the limit of 5% that was set beforehand. Their deeper levels aren't checked.", "On 16 measured polarisabilities (of hydrides, halides, three metallocenes and OsO4), ωB97M-V is off by a mean of 0.31 Å³ (3.6%), which passes the limit of 6% that was set beforehand, as do its trends. It had no case like this one, so this counts as unchecked."], "doubts": ["Some of these results are doubtful; see the notes after them."], "vertical_ionisation_energy_eV": {"ωB97M-V": 7.39, "PBE0-D3(BJ)": 7.52, "r²SCAN-D4": 7.84, "B2GP-PLYP-D3(BJ)": 7.73}, "Hartree–Fock_orbitals_[binding_eV,kinetic_eV,electrons]": [[6.5, 54.0, 1, "moved to the ionisation energy"], [8.0, 37.9, 1], [8.5, 35.9, 1], [10.7, 134.0, 1], [11.3, 49.6, 1], [12.0, 50.5, 1], [13.0, 96.3, 1], [13.5, 31.9, 1], [14.3, 47.9, 2], [14.6, 32.7, 2], [15.3, 57.0, 1], [15.3, 98.6, 1], [15.5, 134.9, 1], [15.8, 31.2, 1], [16.0, 67.4, 1], [16.6, 53.1, 1], [16.6, 77.5, 1], [16.8, 104.0, 1], [16.9, 42.5, 2], [17.0, 50.4, 1], [17.4, 74.2, 2], [17.6, 53.8, 2], [18.2, 50.4, 2], [18.3, 149.6, 1], [18.6, 99.5, 1], [18.9, 27.2, 1], [19.4, 77.1, 1], [19.5, 112.9, 1], [20.1, 36.1, 2], [21.1, 72.7, 1], [21.6, 67.4, 1], [22.2, 69.6, 2], [23.4, 38.8, 1], [24.1, 36.2, 1], [27.1, 41.2, 2], [30.6, 39.3, 2], [40.2, 77.6, 2], [41.2, 77.8, 2], [68.3, 102.4, 2], [69.4, 101.8, 1], [79.7, 105.3, 2], [81.4, 105.7, 1], [110.0, 55.8, 1], [119.8, 56.8, 1], [307.0, 436.0, 12], [561.7, 794.4, 4]], "BEB_cross_section_Å²": {"8 eV": 0.0556, "10 eV": 0.592, "12 eV": 1.19, "15 eV": 2.26, "20 eV": 4.92, "30 eV": 9.98, "50 eV": 14.9, "70 eV": 16.4, "100 eV": 16.6, "200 eV": 14.1, "500 eV": 8.79, "1000 eV": 5.47}, "its_peak": {"eV": 88, "Å²": 16.7}, "BEB_rate_coefficient_for_Maxwellian_electrons_m³_per_s": {"kT = 2 eV": {"value": 6.6e-16, "with_the_methods'_highest_and_lowest_ionisation_energies": [6e-16, 6.6e-16]}, "kT = 3 eV": {"value": 3.8e-15, "with_the_methods'_highest_and_lowest_ionisation_energies": [3.6e-15, 3.8e-15]}, "kT = 5 eV": {"value": 2.1e-14, "with_the_methods'_highest_and_lowest_ionisation_energies": [2e-14, 2.1e-14]}, "kT = 10 eV": {"value": 1e-13, "with_the_methods'_highest_and_lowest_ionisation_energies": [1e-13, 1e-13]}}, "on_G₀W₀'s_levels": {"G₀W₀_levels_[binding_eV,kinetic_eV,electrons,make-up]": [[7.4, 142.3, 2, "77% Fe 3d"], [7.6, 72.5, 1, "54% C 2p, 35% Fe 3d"], [7.9, 67.8, 1, "71% C 2p"], [8.3, 116.7, 1, "50% Fe 3d, 31% C 2p"], [8.8, 134.8, 1, "65% Fe 3d"], [8.9, 164.1, 1, "87% Fe 3d"], [9.3, 169.0, 1, "84% Fe 3d"], [9.7, 41.6, 1, "84% C 2p"], [10.4, 120.4, 1, "57% Fe 3d, 36% C 2p"], [11.7, 49.6, 1, "67% C 2p"], [11.8, 34.2, 1, "76% C 2p"], [13.1, 34.0, 2, "66% C 2p, 29% H 1s"], [13.1, 39.4, 2, "62% C 2p, 28% H 1s"], [14.2, 32.4, 1, "67% C 2p, 29% H 1s"], [14.2, 42.1, 1, "62% C 2p, 26% H 1s"], [14.6, 56.8, 1, "35% C 2s, 30% C 2p"], [14.8, 70.7, 1, "29% C 2s, 25% C 2p"], [15.0, 34.5, 2, "68% C 2p"], [15.8, 52.8, 6, "58% O 2p, 31% C 2p"], [15.9, 55.5, 4, "58% O 2p, 29% C 2p"], [16.9, 29.5, 2, "64% C 2p, 24% H 1s"], [17.8, 35.4, 2, "36% C 2p, 34% H 1s"], [19.0, 69.1, 4, "50% O 2p, 21% C 2s"], [20.5, 37.0, 2, "38% C 2s, 34% C 2p"], [23.0, 41.5, 2, "57% C 2s, 22% C 2p"], [25.7, 40.0, 2, "66% C 2s"], [34.8, 78.9, 4, "58% O 2s"], [61.5, 102.8, 3, "99% Fe 3p", "DFT's"], [64.6, 104.1, 3, "99% Fe 3p", "DFT's"], [96.9, 55.8, 1, "96% Fe 3s", "DFT's"], [99.8, 56.3, 1, "96% Fe 3s", "DFT's"], [280.9, 435.4, 12, "99% C 1s", "DFT's"], [525.4, 793.7, 4, "100% O 1s", "DFT's"]], "BEB_cross_section_Å²": {"8 eV": 0.0786, "10 eV": 0.701, "12 eV": 1.54, "15 eV": 3.17, "20 eV": 7.03, "30 eV": 13.3, "50 eV": 18.9, "70 eV": 20.5, "100 eV": 20.6, "200 eV": 17.3, "500 eV": 10.7, "1000 eV": 6.68}, "its_peak": {"eV": 85, "Å²": 20.7}, "BEB_rate_coefficient_for_Maxwellian_electrons_m³_per_s": {"kT = 2 eV": 8.6e-16, "kT = 3 eV": 5.2e-15, "kT = 5 eV": 2.8e-14, "kT = 10 eV": 1.4e-13}, "agreement": "Its first level, at 7.43 eV, is within 1% of ωB97M-V's vertical ionisation energy. Its peak is 24% above that on Hartree–Fock's levels, and its rate at kT = 3 eV is 35% above theirs."}, "in_ωB97M-V": {"dipole_moment_D": 0.71, "mean_polarisability_Å³": 16.6}, "atoms_in_ωB97X-D3(BJ)_Å": "Fe 0.000 0.000 0.000; C -1.307 -0.186 1.670; C -1.152 -1.407 0.987; C 0.154 -1.939 0.706; C 1.318 -1.255 1.106; H -2.303 0.264 1.715; H -0.642 0.087 2.496; H -2.010 -1.871 0.491; H 0.223 -2.781 0.010; H 1.361 -0.729 2.064; H 2.283 -1.604 0.729; C 0.724 1.678 0.181; O 1.177 2.714 0.332; C -0.563 -0.457 -1.751; O -0.931 -0.813 -2.769", "notes_on_the_results": {"doubts": ["The methods disagree on the spin of Fe(C4H6)(CO)2: the singlet is lower in r²SCAN-D4 and B2GP-PLYP-D3(BJ), by up to 0.87 eV. The relaxed Fe(C4H6)(CO)2 is taken as the triplet in every method.", "In the reference determinant of B2GP-PLYP-D3(BJ), Fe(C4H6)(CO)2 is a mixture of spins (⟨S²⟩ is 2.71, against 2.00 for a pure triplet), which makes B2GP-PLYP-D3(BJ) less sure.", "In the reference determinant of B2GP-PLYP-D3(BJ), Fe(C4H6)(CO)2⁺ at the neutral's structure is a mixture of spins (⟨S²⟩ is 4.18, against 3.75 for a pure quartet), which makes B2GP-PLYP-D3(BJ) less sure."]}, "run_times": ["ωB97X-D3(BJ) relaxations of a neutral species, with its vibrations, and its single points in four functionals and with spin–orbit coupling, and its ions at that structure, its Hartree–Fock orbitals and its dipole in small fields, in PySCF (15 atoms): 2,833 s on 8 vCPUs (AMD EPYC).", "ωB97X-D3(BJ) single points of a neutral and its cation, with the neutral's Hartree–Fock orbitals and G0W0 levels, in PySCF (15 atoms): 335 s on 8 vCPUs (Intel Xeon)."]}